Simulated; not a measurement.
{"formula": "FrSm2CuS4", "space_group": "Cmcm", "property": "relaxed structure and formation energy", "method": {"name": "r²SCAN+rVV10", "program": "our DFT code", "known_error": "On compounds with a large volume per atom in our tests, it missed measured formation enthalpies by 0.06 eV per atom and volumes by 1.7% on average."}, "notes": ["DFT took every step of the relaxation. No distortion of lower symmetry was looked for, except any that an order of spins or orbitals brings, so the crystal may be unstable against one.", "The values with spin–orbit coupling rest on a further run, with no atom moved. All the others leave it out.", "The hull is built from a list of measured and predicted phases of these elements, in the same method. Most of those were relaxed by a learned potential and then loosely by DFT, which in a few left the potential's cell as it was.", "A label such as S1 counts that element's sites, in the structure's order.", "Our list of phases has no other structure of this formula, so none was compared.", "Nearly all the compounds of Fr from which the hull is built are copies of like elements' compounds, so a missing competing phase is likelier than usual.", "Sm is calculated as trivalent, with its 4f electrons held in the core, so their moment and levels are left out. Its PAW file is pslibrary's, regenerated with an added f projector that was set by agreement with VASP.", "Holding 4f in the core leaves false steps in formation energy from one lanthanide to the next. The energy above the hull mostly cancels these steps. A frozen 4f shell overstates the lanthanides' contraction. In our r²SCAN tests against measured cells, insulators' volumes were typically 2% too large with Pr or Nd and 1 to 2% too small with Dy to Tm, against 0.5% too large with Y, La or Lu. Sm's empty 4f level may really lie below the conduction band, and narrow the gap.", "Francium has no stable isotope, so this crystal is radioactive.", "r²SCAN+rVV10 puts Cu's and Ag's filled d levels too high, so such a compound's gap is typically 0.6 to 1.1 eV too narrow, and can close.", "Its values with spin–orbit coupling are our DFT code's without it, plus the changes that VASP finds in r²SCAN, since our DFT code can't add it with our PAW files that hold 4f electrons in the core."], "values": {"formation_energy_eV_per_atom": -1.887, "energy_above_hull_meV_per_atom": 0, "band_gap_eV": 1.05, "gap_is_direct": false, "least_direct_gap_eV": 1.08, "density_g_per_cm3": 5.85, "volume_Å3_per_atom": 25.38, "magnetic_order_without_4f_moments": "none", "formation_energy_with_spin_orbit_eV_per_atom": -1.881, "band_gap_with_spin_orbit_eV": 1.04, "least_direct_gap_with_spin_orbit_eV": 1.06, "dimensions_of_bonding": 3, "is_polar": false, "nearest_neighbours_Å": {"Cu–S": 2.34, "Sm–S": 2.74, "Fr–S": 3.39}, "neighbours": {"Fr": "8 S (2 at 3.39, 4 at 3.48 and 2 at 3.80 Å) [1 more S at 4.45 Å]", "Sm": "6 S at 2.74 to 2.92 Å and 2 Cu at 3.38 Å [SmS₆ octahedron, angles 81 to 97°]", "Cu": "4 S (2 at 2.34 and 2 at 2.35 Å) and 4 Sm at 3.38 Å [CuS₄ tetrahedron, angles 106 to 119°]", "S1": "4 Sm at 2.92 Å and 2 Fr at 3.80 Å", "S2": "2 Cu at 2.35 Å (119° apart), 2 Sm at 2.74 Å and 2 Fr at 3.39 Å", "S3": "1 Cu at 2.34 Å, 3 Sm (2 at 2.76 and 1 at 2.82 Å) and 2 Fr at 3.48 Å"}, "shortest_distances_of_other_pairs_Å": {"Fr–Cu": 3.83}, "lowest_mixture_of_other_formulas": [{"formula": "SmCuS2", "space_group": "P2_1/c", "share_of_atoms": 0.5, "formation_energy_eV_per_atom": -1.643, "structure_is_from": "the Materials Project"}, {"formula": "FrSmS2", "space_group": "P6_3/mmc", "share_of_atoms": 0.5, "formation_energy_eV_per_atom": -2.109, "structure_is_by_analogy": true}], "energy_above_that_mixture_meV_per_atom": -10}, "structure": {"cell": {"a": 4.056, "b": 14.329, "c": 13.975}, "sites": [["Fr", "4c", 0, 0.1034, 0.25], ["Sm", "8f", 0, 0.3657, 0.0599], ["Cu", "4c", 0, 0.8306, 0.25], ["S", "4a", 0, 0, 0], ["S", "4c", 0, 0.4137, 0.25], ["S", "8f", 0, 0.2558, 0.6078]], "relaxed_in": "r²SCAN+rVV10", "before_relaxation": {"source": "a guess, made by putting other elements into another crystal's structure, with its cell estimated from like compounds, by learned potentials and a fit to DFT's volumes", "space_group": "Cmcm", "cell": {"a": 4.106, "b": 14.39, "c": 14.055}, "sites": [["Fr", "4c", 0, 0.1049, 0.25], ["Sm", "8f", 0, 0.3658, 0.0607], ["Cu", "4c", 0, 0.8329, 0.25], ["S", "4a", 0, 0, 0], ["S", "4c", 0, 0.4174, 0.25], ["S", "8f", 0, 0.2561, 0.6083]]}}, "notes_on_the_results": {"notes": ["Through its 6 S, Sm shares edges with 5 Sm and 2 Cu, and corners with 3 Sm (Sm–S–Sm 151 to 180°) and 1 Cu. Through its 4 S, Cu shares edges with 4 Sm, and corners with 2 Sm and 2 Cu (Cu–S–Cu 119°). That count leaves out Fr.", "The formation energy is relative to bcc Fr (a calculated form, as the solid has never been made), rhombohedral Sm, fcc Cu and orthorhombic S₈.", "The relaxed crystal is itself among the listed phases, one built by analogy with a form of CsSm₂CuS₄.", "No moments survive from a start with parallel spins.", "The band gap is indirect, from a point near k = (0, 1, 0.39) to the zone-boundary point k = (0, 1, 0). At their nearest, the two edges' k-points lie 0.17 Å⁻¹ apart. The least direct gap lies at the zone-boundary point k = (0, 1, 0). Here k is in the reciprocal axes of the conventional cell.", "In VASP's r²SCAN, the gap with spin–orbit coupling is 1.07 eV, against 1.08 eV without it."]}, "run_times": {"relaxation_and_ground_state": ["Our DFT code, r²SCAN+rVV10 single point (16 atoms, 24 k-points, spin-polarised): 2.0 min on 4 vCPUs (Intel Xeon).", "Our DFT code, r²SCAN+rVV10 single point (16 atoms, 96 k-points): 19 s on 16 vCPUs (Intel Xeon).", "Our DFT code, r²SCAN+rVV10 relaxation (16 atoms, 24 k-points, 6 steps): 69 s on 16 vCPUs (Intel Xeon).", "Our DFT code, r²SCAN+rVV10 single point with band energies, 2 runs (16 atoms, 24 k-points): 27 s (bands at 19 k-points) and 44 s (bands at 60 k-points) on 16 vCPUs (Intel Xeon).", "Our DFT code, r²SCAN+rVV10 single point with band energies (16 atoms, 24 k-points, bands at 9 k-points): 88 s on 4 vCPUs (Intel Xeon)."]}}